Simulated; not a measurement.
{"formula": "Rb2NaUF8", "space_group": "I-4m2", "property": "magnetic ground state among collinear orders", "method": {"name": "r²SCAN+U (U = 1 eV on uranium)", "program": "dft", "known_error": "On oxides and halides of Ce and uranium we have tested it on only two measured magnets, which are too few to give its error."}, "notes": ["The moments are spins alone, and a site's is that within a sphere whose radius is about 0.4 of its atom's shortest bond.", "The values with spin–orbit coupling rest on a further run, with no atom moved and the spins started along c. All the others leave it out. A small change in an actinide's spin doesn't show that the coupling matters little.", "The moments on uranium are the spins alone, without the orbital moment, which opposes the spin and is usually as large or larger. The real moments on uranium, and their order, may be quite different, or they may vanish.", "In our tests on UO₂, CeO₂ and CeF₃, the gap in r²SCAN+U was about 1 to 3 eV too narrow (against the measured gaps in Chen and Kaltsoyannis, J. Phys. Chem. C 126, 11426, 2022; Lukens et al., Chemical Science, 2023; and Itoh et al., Journal of Luminescence, 2009).", "With spin–orbit coupling a gap in r²SCAN+U is usually too narrow, so it needn't be nearer the real one than the gap without."], "caution": "Some of these results are doubtful; see the notes after them.", "values": {"magnetic_order": "ferromagnetic", "kind_of_order_is_decided_in_this_method": false, "net_moment_μB_per_formula_unit": 1.0, "magnetisation_T": 0.056, "site_moments_μB": {"U": 0.87}, "with_spin_orbit": {"sizes_of_spin_moments_μB": {"U": 0.77}, "net_spin_moment_μB_per_formula_unit": 0.9}, "without_it_on_the_same_k_points": {"sizes_of_spin_moments_μB": {"U": 0.87}, "net_spin_moment_μB_per_formula_unit": 1.0}, "list_of_orders": [{"order": "spins opposed in none of the U–U pairs at 6.09 Å and all at 7.10 Å", "energy_meV_per_magnetic_atom": -0.1}, {"order": "parallel spins", "energy_meV_per_magnetic_atom": 0}, {"order": "spins opposed in half of the U–U pairs at 6.09 Å and half at 7.10 Å", "energy_meV_per_magnetic_atom": 0.0}, {"order": "spins opposed in all of the U–U pairs at 6.09 Å and half at 7.10 Å", "energy_meV_per_magnetic_atom": 0.2}]}, "structure": {"cell": {"a": 6.091, "c": 11.291}, "sites": [["Rb", "2a", 0, 0, 0], ["Rb", "2c", 0, 0.5, 0.25], ["Na", "2b", 0, 0, 0.5], ["U", "2d", 0, 0.5, 0.75], ["F", "16j", 0.2016, 0.284, 0.6374]], "relaxed_in": "r²SCAN+U (U = 1 eV on uranium)", "starting_structure": "a calculated one from the Alexandria database"}, "ground_state": {"method": "r²SCAN+U", "program": "dft", "energy_above_hull_meV_per_atom": 44}, "notes_on_the_results": {"notes": ["By their coarse meshes of k-points, the list's energies can be several meV off.", "The lowest orders that were compared lie within 1 meV per magnetic atom of each other, so in this method the crystal would order only below about 10 K, if at all, unless other pairs of spins couple more strongly.", "The magnetic order is undecided, since the lowest states are too close to rank with confidence. One of them has opposed spins and no net moment, and the values are for another.", "This is the lowest state found from five collinear starts. The list's distances and energies, per U, are from rougher runs with fewer k-points, on the structure relaxed from parallel spins. With the full k-points, and relaxed only where that promised a gain, the best other state lies within 0.1 meV per U of it. The list leaves out the state without moments, which lies at +870.", "The electrons with a U may settle in several states, and this is the lowest that a search found in this cell."]}}